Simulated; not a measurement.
{"material": "amorphous SiO₂/largely crystalline HfO₂ with an oxide layer of 75% C and 25% La", "family": "dipole layers between amorphous silica and largely crystalline hafnia", "design": {"dopant": "La", "codopant": "C", "share": 75}, "added_cations_1e14_per_cm2": {"C": 5.44, "La": 1.81}, "method": "Learned potentials made this structure. NEP89 quenched the two films, and PET-MAD relaxed them, and then, with every mass set to 25 u, melted the middle of the stack at 5000 K, held it at 3200 K for 4.5 ps, cooled it to 1400 K in 9 ps and then to 100 K, and relaxed it. r²SCAN at 500 eV (PAW, Γ point, dipole correction) then relaxed it for up to 12 steps, towards 0.12 eV/Å. Atoms tagged 0 stayed where the potentials put them, and those tagged 2 moved as one body. The undoped stacks' and crystalline oxides' values were calculated beforehand in the DFT code, with the same PAW files. A threshold shift is the vacuum step of a blank, which is the same stack with a layer of HfO₂, less this stack's. In trials with C alone, no chain of bonds joined the silica to the hafnia in 12 of 16 cells. The shift of such a cell is that of two separate faces with the oxide between them, and not of a bonded gate stack. About half of the carbon was free CO₂.", "check_against_measurements": "This method missed its check: for six elements, differences between mean shifts were 0.32 V off, where 0.25 was allowed and predicting no change gives 0.44. That supports a large change's direction, and not its size. The other quantities are unchecked.", "limits": "There is no silicon channel, gate metal or fixed charge, and the layer was put at the interface by hand. The potentials have no explicit long-range electrostatics. PET-MAD's energies favour large dipoles more than r²SCAN's do, so it probably exaggerates differences between layers. The slab's free faces can set its gap. The melt's height is fixed by an assumed volume for each oxide, which the added thickness mostly repeats.", "note": "This is one small glass. Its step scatters from glass to glass by 0.6 to 1.2 V, depending on the layer, so only the mean of many is a prediction. A state's shares are as the DFT code divides it among the atoms, and another division would give other shares.", "zero_of_the_shifts": "The blank only adds HfO₂ to HfO₂, which should shift nothing, yet its vacuum step lies 0.26 ± 0.05 V from that of the stack with no layer, for an unknown cause. So the zero of these shifts is unsure by about that much, and those from the blank were mostly more negative than the measured ones.", "r2SCAN": {"vacuum_step_hafnia_less_silica_eV": -1.107, "slab_gap_eV": 4.369, "highest_filled_state_shares": {"O": 0.94, "Si": 0.0, "Hf": 0.04, "C": 0.01, "La": 0.01}, "lowest_empty_state_shares": {"O": 0.39, "Si": 0.0, "Hf": 0.61, "C": 0.0, "La": 0.0}, "threshold_shift_V": -0.715, "largest_force_left_eV_per_angstrom": 0.281, "dopants": {"C": {"effective_coordination_number": 2.47, "oxygen_bond_angstrom": 1.221, "share_of_its_oxygens_on_Si": 0.0, "share_of_its_oxygens_on_Hf": 0.47}, "La": {"effective_coordination_number": 5.89, "oxygen_bond_angstrom": 2.442, "share_of_its_oxygens_on_Si": 0.17, "share_of_its_oxygens_on_Hf": 0.58}}, "Si_O_Si_bridges": 47, "oxygens_on_one_Si": 2, "O_O_bonds": 0}, "structure_from_the_learned_potentials": {"cell_angstrom": [10.5, 10.5, 30.0], "elements": "O O Si O O O O O O Si Si Si Si O O Si O Si O O O Si Si O O Si O O Si O O O O Si O Si Si O O Si O O O O O O O O Si O O O Si O O O O Si Si Si Si O Si Si O O O O O Si O O Hf O O Hf O Hf Hf O O O Hf Hf O O Hf O Hf O Hf O O O Hf O Hf O O O O O Hf O O O O O O O O O O O O O O O O Hf O O Hf Hf O O O Hf O O Hf Hf O O O Hf O O Hf Hf O Hf Hf Hf O C C O O O C O O La O C C O O O O O La O O C O", "tags": "11001001010010001110111011101010100111100110100101100101011000010011101021212121212121112222221211111221222211121111211111121122221122221221212211111111111111111111111", "positions_angstrom": [[0.679, 2.896, 12.351], [4.3, 8.522, 9.787], [0.344, 5.976, 6.131], [9.718, 9.804, 5.32], [4.389, 5.096, 12.418], [4.152, 6.838, 7.818], [7.251, 0.693, 5.204], [9.702, 4.849, 11.191], [0.529, 8.757, 7.438], [6.778, 10.286, 11.266], [0.458, 9.596, 8.81], [3.5, 6.407, 6.391], [5.501, 5.859, 11.551], [6.832, 5.11, 6.681], [0.654, 3.058, 7.862], [5.507, 4.121, 6.549], [6.874, 10.386, 9.668], [9.335, 8.735, 11.163], [7.503, 5.154, 9.011], [6.113, 8.684, 7.823], [1.988, 2.335, 10.139], [6.089, 4.306, 9.301], [8.71, 5.885, 11.992], [4.323, 5.068, 5.934], [0.182, 9.046, 12.041], [1.644, 9.536, 11.52], [4.347, 4.196, 14.826], [5.189, 3.599, 8.057], [0.683, 2.102, 9.163], [5.562, 2.706, 5.677], [6.645, 8.394, 20.449], [8.28, 10.356, 7.407], [6.945, 1.166, 11.993], [6.818, 10.139, 8.09], [4.544, 0.043, 5.287], [2.021, 2.151, 11.792], [4.391, 3.744, 13.301], [5.284, 9.891, 11.74], [9.599, 9.253, 9.642], [5.759, 1.071, 5.841], [3.595, 9.379, 7.438], [5.275, 7.398, 11.902], [6.456, 3.181, 10.426], [9.48, 6.137, 7.06], [3.313, 2.73, 12.598], [8.721, 3.647, 7.411], [3.735, 7.748, 5.429], [1.643, 9.34, 9.897], [0.486, 8.895, 5.804], [9.898, 2.393, 10.143], [8.987, 7.184, 11.09], [1.92, 6.02, 6.608], [4.563, 8.34, 8.242], [8.466, 3.059, 12.367], [1.916, 9.595, 5.359], [5.193, 5.449, 10.021], [0.292, 7.362, 5.234], [4.386, 8.619, 11.374], [6.941, 2.734, 11.914], [8.717, 0.44, 5.936], [3.476, 9.358, 5.81], [0.119, 4.393, 5.652], [10.071, 3.192, 6.646], [9.838, 3.282, 11.52], [9.642, 1.796, 5.934], [0.574, 0.648, 8.434], [2.915, 8.664, 12.035], [1.906, 0.553, 12.014], [5.954, 3.21, 13.121], [8.234, 5.179, 7.548], [8.007, 9.394, 11.799], [5.866, 0.78, 7.437], [6.59, 5.84, 23.27], [3.201, 6.542, 17.099], [4.842, 6.953, 22.979], [4.084, 4.868, 16.752], [6.589, 4.466, 24.742], [4.817, 4.484, 20.691], [1.343, 3.176, 24.37], [4.62, 8.31, 18.819], [3.092, 4.467, 24.74], [6.658, 0.38, 21.157], [8.342, 8.426, 24.366], [2.915, 1.509, 19.392], [1.344, 9.681, 22.783], [1.32, 0.146, 19.16], [8.175, 4.382, 20.644], [1.039, 2.635, 19.712], [3.09, 5.84, 23.267], [3.091, 9.716, 24.742], [10.091, 0.593, 23.266], [10.091, 4.469, 24.742], [3.092, 2.026, 24.796], [6.592, 7.276, 24.794], [1.323, 9.312, 20.651], [1.343, 4.43, 22.786], [10.244, 6.661, 19.234], [10.132, 5.289, 21.048], [8.942, 5.949, 13.557], [5.224, 7.017, 14.729], [4.879, 0.671, 19.217], [8.34, 4.431, 22.787], [8.342, 3.176, 24.369], [9.933, 8.139, 20.698], [10.092, 2.028, 24.794], [3.09, 7.275, 24.792], [4.842, 1.704, 22.979], [10.092, 7.279, 24.794], [2.251, 3.587, 16.281], [1.303, 8.006, 19.033], [7.301, 2.223, 17.547], [8.34, 9.68, 22.782], [8.33, 0.101, 19.112], [10.095, 0.264, 21.12], [6.017, 5.3, 16.758], [3.045, 0.333, 21.085], [8.341, 6.955, 22.978], [3.078, 5.658, 21.133], [6.555, 5.59, 21.165], [6.795, 1.485, 19.415], [3.118, 8.325, 20.816], [8.71, 2.545, 20.075], [10.088, 1.296, 19.238], [6.591, 0.59, 23.269], [3.323, 3.102, 20.626], [6.318, 3.253, 20.183], [10.091, 9.719, 24.735], [1.342, 8.426, 24.366], [4.841, 9.678, 22.785], [1.343, 1.707, 22.979], [8.327, 9.4, 20.732], [1.529, 4.298, 20.688], [4.842, 4.428, 22.784], [6.592, 2.026, 24.795], [6.592, 9.717, 24.741], [4.842, 8.424, 24.368], [4.661, 9.257, 14.621], [8.341, 1.707, 22.978], [3.091, 0.59, 23.27], [3.059, 6.979, 19.076], [1.341, 6.956, 22.977], [4.825, 9.457, 20.516], [10.09, 5.841, 23.27], [4.842, 3.175, 24.368], [2.2, 1.561, 17.314], [4.932, 8.142, 14.671], [2.64, 2.721, 17.076], [8.398, 3.244, 15.912], [7.054, 5.507, 11.936], [8.441, 5.546, 19.095], [0.918, 9.938, 15.521], [1.95, 9.726, 15.04], [3.671, 3.078, 17.893], [6.507, 6.913, 18.425], [5.211, 1.438, 15.6], [9.013, 7.247, 17.067], [6.204, 0.875, 15.403], [8.827, 7.995, 18.152], [9.528, 2.094, 17.421], [8.04, 7.11, 16.268], [7.198, 0.311, 15.211], [10.375, 10.139, 15.989], [7.34, 5.047, 14.886], [4.583, 5.463, 18.984], [10.088, 6.578, 17.057], [8.417, 2.527, 16.947], [1.418, 5.465, 19.101]]}, "structure_after_r2SCAN": {"cell_angstrom": [10.5, 10.5, 30.0], "elements": "O O Si O O O O O O Si Si Si Si O O Si O Si O O O Si Si O O Si O O Si O O O O Si O Si Si O O Si O O O O O O O O Si O O O Si O O O O Si Si Si Si O Si Si O O O O O Si O O Hf O O Hf O Hf Hf O O O Hf Hf O O Hf O Hf O Hf O O O Hf O Hf O O O O O Hf O O O O O O O O O O O O O O O O Hf O O Hf Hf O O O Hf O O Hf Hf O O O Hf O O Hf Hf O Hf Hf Hf O C C O O O C O O La O C C O O O O O La O O C O", "tags": "11001001010010001110111011101010100111100110100101100101011000010011101021212121212121112222221211111221222211121111211111121122221122221221212211111111111111111111111", "positions_angstrom": [[0.754, 2.877, 12.3], [4.346, 8.496, 9.8], [0.344, 5.976, 6.131], [9.718, 9.804, 5.32], [4.415, 5.014, 12.492], [4.152, 6.838, 7.818], [7.251, 0.693, 5.204], [9.688, 4.804, 11.204], [0.529, 8.757, 7.438], [6.799, 10.256, 11.268], [0.458, 9.596, 8.81], [3.5, 6.407, 6.391], [5.506, 5.772, 11.595], [6.832, 5.11, 6.681], [0.654, 3.058, 7.862], [5.507, 4.121, 6.549], [6.875, 10.381, 9.668], [9.382, 8.69, 11.211], [7.493, 5.169, 9.004], [6.113, 8.684, 7.823], [2.009, 2.306, 10.066], [6.098, 4.293, 9.306], [8.682, 5.763, 12.099], [4.323, 5.068, 5.934], [0.243, 9.022, 12.041], [1.688, 9.498, 11.486], [4.03, 3.713, 14.741], [5.189, 3.599, 8.057], [0.688, 2.095, 9.144], [5.562, 2.706, 5.677], [6.66, 6.902, 20.562], [8.28, 10.356, 7.407], [6.866, 1.144, 12.001], [6.818, 10.139, 8.09], [4.544, 0.043, 5.287], [2.069, 2.1, 11.699], [4.396, 3.588, 13.231], [5.349, 9.787, 11.792], [9.634, 9.131, 9.655], [5.759, 1.071, 5.841], [3.595, 9.379, 7.438], [5.262, 7.306, 11.942], [6.522, 3.144, 10.394], [9.48, 6.137, 7.06], [3.449, 2.608, 12.342], [8.721, 3.647, 7.411], [3.735, 7.748, 5.429], [1.671, 9.329, 9.864], [0.486, 8.895, 5.804], [9.911, 2.362, 10.134], [9.006, 7.159, 11.378], [1.92, 6.02, 6.608], [4.563, 8.34, 8.242], [8.517, 2.934, 12.366], [1.916, 9.595, 5.359], [5.16, 5.371, 10.063], [0.292, 7.362, 5.234], [4.422, 8.548, 11.395], [6.968, 2.702, 11.888], [8.717, 0.44, 5.936], [3.476, 9.358, 5.81], [0.119, 4.393, 5.652], [10.071, 3.192, 6.646], [9.881, 3.244, 11.51], [9.642, 1.796, 5.934], [0.574, 0.648, 8.434], [2.94, 8.623, 12.021], [1.924, 0.519, 11.959], [6.024, 3.196, 13.134], [8.234, 5.179, 7.548], [8.089, 9.457, 11.78], [5.866, 0.78, 7.437], [6.61, 4.296, 23.301], [3.155, 5.07, 17.229], [4.861, 5.41, 23.01], [4.122, 3.513, 16.715], [6.608, 2.923, 24.773], [4.842, 2.95, 20.719], [1.362, 1.633, 24.401], [4.629, 6.796, 18.924], [3.112, 2.924, 24.772], [6.703, -1.118, 21.174], [8.361, 6.883, 24.397], [2.955, 0.004, 19.405], [1.363, 8.138, 22.814], [1.367, -1.357, 19.18], [8.189, 2.833, 20.679], [1.07, 1.115, 19.697], [3.11, 4.296, 23.298], [3.11, 8.173, 24.773], [10.111, -0.95, 23.297], [10.111, 2.926, 24.774], [3.111, 0.483, 24.828], [6.611, 5.733, 24.826], [1.345, 7.819, 20.699], [1.362, 2.887, 22.817], [10.26, 5.137, 19.411], [10.147, 3.746, 21.108], [8.886, 5.544, 13.657], [5.851, 6.269, 14.734], [4.913, -0.848, 19.249], [8.359, 2.888, 22.818], [8.361, 1.632, 24.401], [9.994, 6.602, 20.882], [10.111, 0.484, 24.825], [3.11, 5.732, 24.824], [4.861, 0.161, 23.01], [10.111, 5.736, 24.825], [2.681, 1.895, 16.067], [1.303, 6.48, 19.132], [7.318, 0.805, 17.561], [8.359, 8.137, 22.813], [8.351, -1.379, 19.113], [10.113, -1.252, 21.117], [6.052, 4.037, 16.665], [3.073, -1.173, 21.12], [8.36, 5.412, 23.009], [3.101, 4.127, 21.161], [6.57, 4.065, 21.182], [6.82, -0.027, 19.411], [3.132, 6.821, 20.902], [8.747, 1.019, 20.09], [10.114, -0.218, 19.2], [6.61, -0.953, 23.3], [3.345, 1.584, 20.654], [6.349, 1.736, 20.2], [10.11, 8.176, 24.767], [1.362, 6.883, 24.397], [4.86, 8.134, 22.816], [1.362, 0.164, 23.01], [8.376, 7.884, 20.733], [1.555, 2.742, 20.721], [4.862, 2.885, 22.815], [6.612, 0.483, 24.826], [6.611, 8.174, 24.772], [4.861, 6.88, 24.399], [4.737, 8.302, 14.853], [8.36, 0.164, 23.009], [3.11, -0.953, 23.301], [3.064, 5.456, 19.198], [1.36, 5.413, 23.008], [4.843, 7.967, 20.578], [10.11, 4.298, 23.301], [4.862, 1.632, 24.399], [2.433, 0.002, 17.292], [5.29, 7.289, 14.789], [2.927, 1.139, 17.026], [8.4, 2.011, 16.043], [7.07, 5.426, 11.855], [8.482, 4.013, 19.144], [0.816, 8.259, 16.163], [1.743, 8.015, 15.519], [3.794, 1.61, 17.942], [6.494, 5.411, 18.598], [5.39, 0.914, 15.137], [8.953, 6.063, 17.361], [6.276, 0.18, 14.959], [8.828, 6.593, 18.563], [9.543, 0.715, 17.437], [7.977, 6.145, 16.563], [7.156, -0.552, 14.77], [10.364, 8.497, 16.797], [7.778, 4.144, 15.092], [4.628, 3.964, 19.026], [9.966, 5.324, 17.186], [8.428, 1.192, 16.997], [1.416, 3.941, 19.172]]}, "run_times": ["melt and quench of 2 cells with the learned potential PET-MAD, 64 runs (167 atoms): 2,798 to 6,594 s each on 4 vCPUs (AMD EPYC, Intel Xeon).", "r²SCAN relaxation, 121 runs (167 atoms): 194 to 1,022 s each on 16 vCPUs (AMD EPYC, Intel Xeon).", "HSE06 single point, 4 runs (167 atoms): 457 to 934 s each on 16 vCPUs (AMD EPYC, Intel Xeon)."]}